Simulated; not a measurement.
{"step": "acac* + CH3OH* → Hacac* + CH3O*", "abbreviations": {"Hacac": "acetylacetone (enol), C5H8O2", "acac": "acetylacetonate, C5H7O2"}, "face": "Ru(10-11)", "about": "Part of a network of reactions for the thermal atomic layer deposition of Ru on itself. The slab was cut from the crystal at rev-vdW-DF2's lattice (a = 2.711, c = 4.276 Å), and is 6.5 Å thick, with its lowest 50% of atoms held. In rev-vdW-DF2 its surface energy is 10% above that of the lowest face that was tried, (0001). In rev-vdW-DF2's tests of this slab with Cl, CO and an adatom, a finer k-mesh than the energies' moved an energy of adsorption by up to 0.02 eV (1.0%), a wider cell (where the site was the same) by 0.008 eV (0.4%), and more held layers by 0.09 eV (4.8%), where the percentages are of those energies' mean size.", "method": "Plane-wave PAW DFT in our DFT code. rev-vdW-DF2 made the structures and vibrations, from starts that learned potentials proposed, and r²SCAN+rVV10, optB88-vdW and RPBE are single points on those structures. optB88-vdW is close kin to rev-vdW-DF2, so their agreement shows little, and RPBE has no dispersion, so it binds large fragments too weakly. A star marks what is adsorbed. Each fragment is alone in its cell on a clean face, where a film that grows is crowded and rough. Energies are electronic, with no zero-point energy unless they say so. The slab is Ru56, with its lowest 28 atoms held, in a cell of 0.93 nm² by 25 Å, with a dipole correction. Its k-mesh is 2×2 shifted for structures and 3×3 for energies, which are extrapolated from a Gaussian smearing of 0.2 eV. Each energy had a search for lower electronic states. rev-vdW-DF2's also tested for a magnet, and the other methods have spin only where it found one. Wavenumbers are with the slab held still, so by the reduced mass the stretch of a bond to one of its atoms is too low, by up to about half where that atom is much the lighter. Reactants and products are each at their lowest found, and apart, from runs that aren't among those timed here. Atoms count as bonded within 1.22 times the sum of their covalent radii plus 0.1 Å, and hollows of different stacking aren't told apart.", "search": "The learned potential PET-MAD began 18 scans and 40 guesses with the bonds half made, and refined the lowest, which it also tried at 24 other places. Another learned potential climbed from 32 copies of the lowest tops. DFT tried 3 of the lowest paths, and a lower one may exist. Moves between sites and conformers are taken to be faster than the step. One calculator jumped between all these structures, which is the likely cause of any warning on its trajectory's energy.", "known_errors": ["Against 15 barriers of small molecules on Ru, Rh, Ir and NiAl, derived from measurements (three are those of functionals that match molecular beams, one of them RPBE), the mean absolute error was 0.41 eV (46% of the mean size) in rev-vdW-DF2, 0.50 (55%) in r²SCAN+rVV10, 0.35 (39%) in optB88-vdW and 0.16 (18%) in RPBE. On average rev-vdW-DF2 put the 7 from the gas 0.56 eV (77%) too low, the 5 splittings on the surface 0.29 eV (31%) too low and the 3 recombinations 0.28 eV (22%) too high. In rev-vdW-DF2, 29 differences between them of over 0.2 eV (0.87 on average) were 58% off, and 86% had the right sign. So rev-vdW-DF2 missed our pass mark (0.2 eV and 25%, with differences under 50% off and 85% right in sign). RPBE met it. Trends between faces are barely tested. No measured case had a halogen, a precursor or a large ligand, or was on Mo or a silicide.", "A random 162 steps were searched again on PET-MAD alone, about three times as hard and from another seed. In rev-vdW-DF2 its top was over 0.1 eV lower (about 14% of a typical barrier) in 24, and that much higher in 11. Only 10 of the lower ones were converged saddles that lead to the products, and those were at most 0.5 eV lower.", "As a test of the program alone, VASP made r²SCAN+rVV10 single points on the same structures for 1099 steps of smaller fragments without spin. Its barriers differed from our DFT code's by a mean 0.004 eV (0.6% of their mean size), and by at most 0.03."], "outcome": "The top is a saddle that was converged on DFT's forces, with a negative curvature along its mode. DFT relaxations from its two sides gave the structures before and after it. Those could stop at 0.05 eV/Å, so either may be a shelf and no true minimum.", "top_above_the_reactants_eV": {"r²SCAN+rVV10": 0.58, "optB88-vdW": 0.41, "RPBE": 0.58}, "reaction_energy_eV": {"rev-vdW-DF2": -0.09, "r²SCAN+rVV10": -0.05, "optB88-vdW": -0.11, "RPBE": 0.03, "range": "0.14 eV, of values near zero (0.06 eV without RPBE)", "signs": "too near zero to tell"}, "rates": {"about": "By transition-state theory, at kT/h over the highest in free energy of the top and the two sides, with no tunnelling, diffusion or count of equivalent paths. Where two fragments meet, a constant is per site, and is to be multiplied by both coverages. The adsorbate's atoms vibrate harmonically on a rigid slab, with imaginary modes and those under 50 cm⁻¹ raised to that, which understates the entropy of what is loosely bound.", "°C": [200, 300, 400], "forward": {"rev-vdW-DF2_zero_point_change_to_the_top_eV": -0.08, "rev-vdW-DF2_prefactor_over_the_top_at_300_°C_per_s": "2.2e+12", "log10_rate_constant_per_s": {"rev-vdW-DF2": [7.9, 8.7, 9.2], "r²SCAN+rVV10": [7.0, 7.9, 8.6], "optB88-vdW": [8.8, 9.4, 9.8], "RPBE": [7.0, 7.9, 8.6], "range": [1.8, 1.5, 1.2], "range_without_RPBE": [1.8, 1.5, 1.2]}}, "backward": {"rev-vdW-DF2_zero_point_change_to_the_top_eV": -0.09, "rev-vdW-DF2_prefactor_over_the_top_at_300_°C_per_s": "8.0e+12", "log10_rate_constant_per_s": {"rev-vdW-DF2": [7.6, 8.6, 9.2], "r²SCAN+rVV10": [7.0, 8.1, 8.9], "optB88-vdW": [8.2, 9.1, 9.7], "RPBE": [7.9, 8.8, 9.5], "range": [1.2, 1.0, 0.8], "range_without_RPBE": [1.2, 1.0, 0.8]}}}, "in_rev-vdW-DF2": {"apart": {"acac*": "C to 1 Ru (×3); H to 1 Ru; C to 2 Ru; O to 2 Ru (×2)", "CH3OH*": "O to 1 Ru", "Hacac*": "C to 1 Ru (×2); O to 1 Ru (×2); C to 2 Ru", "CH3O*": "O to 3 Ru"}, "along_the_path": {"before": {"eV_against_the_top_on_the_structures_mesh": -0.03, "parting_O19–H20_Å": 1.04, "forming_O14–H20_Å": 1.5, "bonded": "C to 1 Ru (×3); O to 2 Ru; O to 1 Ru (×2)"}, "top": {"eV_against_the_top_on_the_structures_mesh": 0.0, "parting_O19–H20_Å": 1.19, "forming_O14–H20_Å": 1.23, "bonded": "C to 1 Ru (×3); O to 2 Ru; O to 1 Ru (×2)"}, "after": {"eV_against_the_top_on_the_structures_mesh": -0.05, "parting_O19–H20_Å": 1.45, "forming_O14–H20_Å": 1.05, "bonded": "C to 1 Ru (×3); O to 2 Ru; O to 1 Ru (×2)"}}, "at_the_top": {"bonds_to_the_slab_Å": {"C5–Ru(s)": [2.24], "O6–Ru(s)": [2.11, 2.18], "C7–Ru(s)": [2.17], "C9–Ru(s)": [2.22], "O14–Ru(s)": [2.09], "O19–Ru(s)": [2.07]}, "own_bonds_Å": {"C1–C5": 1.51, "C5–O6": 1.35, "C5–C7": 1.45, "C7–C9": 1.49, "C9–C10": 1.52, "C9–O14": 1.43, "C15–O19": 1.42, "O14–H20": 1.23, "O19–H20": 1.19}, "bader_charge_e": -1.15, "bader_charges_e": {"C1": 0.03, "C5": 0.47, "O6": -1.03, "C7": -0.12, "C9": 0.33, "C10": 0.02, "O14": -1.03, "C15": 0.5, "O19": -1.1}, "work_function_eV": {"clean": 5.2, "with_it": 4.19}, "d_band_centre_of_the_bonded_atoms_when_clean_eV": -1.38, "largest_move_of_a_slab_atom_Å": 0.12, "wavenumbers_cm-1": "577i 68 101 104 127 140 148 163 178 194 219 225 247 273 328 330 353 398 419 472 524 570 590 629 760 848 876 917 984 988 1008 1045 1067 1125 1130 1138 1151 1257 1333 1335 1342 1354 1407 1414 1416 1420 1423 1431 1445 1549 2882 2887 2910 2946 2958 2976 2995 3008 3037 3045", "structure_Å": "C1 0.00 0.00 3.07; H2 0.62 0.91 3.03; H3 0.13 -0.47 4.06; H4 -1.06 0.27 2.94; C5 0.45 -0.98 2.00; O6 -0.48 -1.92 1.69; C7 1.87 -1.20 1.83; H8 2.48 -0.48 2.39; C9 2.46 -2.57 1.85; C10 1.91 -3.55 2.89; H11 2.30 -4.56 2.73; H12 0.82 -3.60 2.83; H13 2.21 -3.20 3.90; O14 3.86 -2.37 2.03; C15 4.85 -5.56 3.05; H16 3.93 -6.18 3.02; H17 5.72 -6.21 2.87; H18 4.94 -5.09 4.04; O19 4.81 -4.55 2.05; H20 4.37 -3.47 2.23; Ru(s) -0.63 -0.56 0.08; Ru(s) -0.55 -3.33 0.04; Ru(s) 2.06 -0.60 -0.25; Ru(s) 2.13 -3.27 -0.23; Ru(s) 4.40 -1.94 0.06; Ru(s) 4.38 -4.75 0.04"}}, "run_times": ["a search for a fragment's poses with the learned potential PET-MAD (70 atoms): 446 s on 16 vCPUs (AMD EPYC).", "a search for a step's saddles with the learned potential PET-MAD (76 atoms): 1,948 s on 16 vCPUs (Intel Xeon).", "rev-vdW-DF2 search for a saddle and its ends in our DFT code, with the learned potential PET-MAD choosing the steps (76 atoms): 389 s on 16 vCPUs (AMD EPYC).", "rev-vdW-DF2 relaxation of a slab in our DFT code (56 atoms): 27 s on 16 vCPUs (AMD EPYC).", "rev-vdW-DF2 single point on a slab in our DFT code, with a search for lower electronic states, 3 runs (56 to 76 atoms): 19 to 386 s each on 16 vCPUs (AMD EPYC).", "r²SCAN+rVV10 single point on a slab in our DFT code, with a search for lower electronic states, 2 runs (56 to 76 atoms): 107 to 223 s each on 16 vCPUs (AMD EPYC, Intel Xeon).", "optB88-vdW single point on a slab in our DFT code, with a search for lower electronic states, 2 runs (56 to 76 atoms): 68 to 163 s each on 16 vCPUs (Intel Xeon).", "RPBE single point on a slab in our DFT code, with a search for lower electronic states, 2 runs (56 to 76 atoms): 29 to 45 s each on 16 vCPUs (AMD EPYC).", "searches for saddles and their ends with a learned potential, and not DFT (76 atoms): 23 s on one shared H100.", "rev-vdW-DF2 force constants of an adsorbate by finite differences in our DFT code, 4 runs (76 atoms): 452 to 737 s each on 16 vCPUs (AMD EPYC, Intel Xeon)."]}